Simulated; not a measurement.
{"formula": "SrPdO3", "space_group": "Pnma", "property": "electric field gradients and quadrupole couplings", "method": {"name": "r²SCAN", "program": "dft", "known_error": "In our tests on 74 crystals, 83 quadrupole couplings of various elements lay typically 10% from the measured ones, and within 25% four times in five, though small ones can be far off."}, "notes": ["The gradients are for atoms at rest. Vzz is the tensor's principal value of largest size. A coupling is the size of eQVzz/h, for the isotope's tabulated quadrupole moment Q (Stone, IAEA, INDC(NDS)-0833, 2021). A site's number counts its element's sites in the structure's order."], "caution": "Some of these results are doubtful; see the notes after them.", "values": {"sites": {"Sr": {"Vzz_1e21_V_per_m2": -4.54, "asymmetry": 0.99, "isotope": "87Sr", "quadrupole_coupling_size_MHz": 33.5, "highest_NQR_line_MHz": 5.11}, "Pd": {"Vzz_1e21_V_per_m2": null}, "O1": {"Vzz_1e21_V_per_m2": 17.6, "asymmetry": 0.47, "Vzz_axis": "along b", "isotope": "17O", "quadrupole_coupling_size_MHz": 10.9, "highest_NQR_line_MHz": 3.15}, "O2": {"Vzz_1e21_V_per_m2": 17.4, "asymmetry": 0.46, "Vzz_axis": "at 14° to its shortest bond (to Pd)", "isotope": "17O", "quadrupole_coupling_size_MHz": 10.8, "highest_NQR_line_MHz": 3.11}}}, "structure": {"cell": {"a": 5.595, "b": 7.906, "c": 5.59}, "sites": [["Sr", "4c", 0.0442, 0.25, 0.4918], ["Pd", "4a", 0, 0, 0], ["O", "4c", 0.4896, 0.25, 0.5783], ["O", "8d", 0.2059, 0.5393, 0.7051]], "relaxed_in": "r²SCAN", "starting_structure": "a calculated one from the Open Quantum Materials Database"}, "ground_state": {"method": "r²SCAN", "program": "dft", "energy_above_hull_meV_per_atom": 43, "magnetic_order": "none"}, "notes_on_the_results": {"notes": ["In 10²¹ V/m², Vzz comes out as −3.24 (asymmetry 0.29) at Pd. That isn't given as a value, since it's what is left of large parts that cancel, on which our codes have disagreed.", "By Löwdin's projections, O1's p orbital along the axis of Vzz holds 1.36 electrons, and the two across it 1.76 each on average; O2's p orbital along the axis of Vzz holds 1.36 electrons, and the two across it 1.76 each on average. These counts move charge from anions to cations, so they compare only between sites with like neighbours, and to about 0.03 electron. In our tests such counts followed large changes of a gradient, but not always those of about 10%.", "Where the asymmetry is near 1, Vzz's sign and axis say little.", "The remaining notes are on the crystal's structure and ground state.", "Another structure of this formula, one from OQMD in space group C222_1, lies 34 meV per atom below the crystal.", "In r²SCAN, a gap as narrow as this crystal's is often half the real one, or less."]}, "run_times": {"this_property": ["r²SCAN single point with electric field gradients (20 atoms, 150 k-points): 22 s on 4 vCPUs (AMD EPYC).", "r²SCAN single point (20 atoms, 150 k-points): 27 s on 4 vCPUs (AMD EPYC).", "Together these used 3.3 vCPU-minutes."]}}